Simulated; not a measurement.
{"formula": "TlSnPS4", "space_group": "Pna2_1", "property": "Bader charges", "method": {"name": "r²SCAN+rVV10, with Bader's analysis of the density", "program": "our DFT code", "known_error": "In our tests on over 100 crystals, our DFT code's and VASP's mean charges of an element differed by 0.01 e in the median, and by about 0.3 e at most, in perchlorates, where our DFT code's match a calculation with all the electrons."}, "notes": ["A Bader charge is not an oxidation state: in a salt it's usually smaller, and in an alloy it also counts how the atoms share the space.", "Our own script averages the atoms' charges, and gives any maximum of the density on a bond between two like atoms of a non-metal or metalloid to those atoms.", "The values leave out spin–orbit coupling.", "The remaining notes are on the crystal's structure and ground state.", "The gap in r²SCAN+rVV10 is typically 20 to 30% too narrow, by our tests.", "With spin–orbit coupling a gap in r²SCAN+rVV10 is usually too narrow, so it needn't be nearer the real one than the gap without."], "values": {"mean_charges_e": {"Tl": 0.68, "Sn": 1.14, "P": 1.57, "S": -0.85}, "mean_basin_volumes_Å3": {"Tl": 30.2, "Sn": 22.5, "P": 9.7, "S": 27.5}}, "structure": {"cell": {"a": 11.819, "b": 8.809, "c": 6.629}, "sites": [["Tl", "4a", 0.1038, 0.1349, 0], ["Sn", "4a", 0.1312, 0.6176, 0.0454], ["P", "4a", 0.1588, 0.3729, 0.4798], ["S", "4a", 0.0463, 0.1947, 0.4943], ["S", "4a", 0.07, 0.5736, 0.4576], ["S", "4a", 0.2374, 0.849, 0.7389], ["S", "4a", 0.2426, 0.8706, 0.2331]], "relaxed_in": "r²SCAN+rVV10", "starting_structure": "a calculated one from the Materials Project"}, "ground_state": {"method": "r²SCAN+rVV10", "program": "our DFT code", "energy_above_hull_meV_per_atom": 2, "magnetic_order": "none"}, "run_times": {"this_property": ["Our DFT code, r²SCAN+rVV10 single point with Bader charges (28 atoms, 72 k-points): 31 s on 16 vCPUs (AMD EPYC)."]}}